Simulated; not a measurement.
{"formula": "MgO", "space_group": "Fm-3m", "property": "a dopant's or impurity's charge states, levels and formation energy", "of": {"defect": "Y on Mg's site"}, "series": ["Guests on Mg's site in MgO (Fm-3m)", "Y on Mg's site in different crystals"], "results": {"r²SCAN": {"method": {"name": "r²SCAN supercell at one k-point, searched from several starting structures in PBEsol, corrected for its size, and set against HSE06's band edges, with the energies of the states that are stable or nearly so from a larger supercell of 160 atoms", "program": "VASP 6.6.1 for the supercells and the alignment of the band edges, and our DFT code for the host's permittivities, gap in HSE06 and competing phases, with our own scripts for the search, the relaxations and the size correction", "known_error": "As it's run here, 16 levels of single donors were 0.12 eV from measured ones on average, or 39% of their mean depth. It gave no value for 4 more, which may be the harder ones. The tests of the method as it's run here weren't blind: the calculation, and our rules for which values count, were refined after results on those cases had been seen, though nothing was fitted to them. With earlier builds and no larger supercell, a blind test missed our pass mark on 20 donors, whose depths were 0.15 eV from measured ones on average (75% of the mean depth). Formation energies were checked only for 8 interstitial 3d metals in Si, and were 0.43 eV (16%) from measured ones on average, and mostly too low.", "formation_energies": "They are VASP's, all lowered by 0.06 eV, which is our DFT code's difference from it on single points at a charge of +1, each with its own elements. That is because VASP's PAW files here are lighter."}, "values": {"host_band_gap_in_HSE06_eV": 6.54, "stable_charges": [1, 0], "further_charges_may_be_stable": true, "transition_levels": [{"charges": "+1/0", "rests_on": "the carrier's orbital in the distorted cell without it, which avoids self-interaction", "above_valence_band_eV": 6.03, "below_conduction_band_eV": 0.51, "kind": "electron localised at the defect"}], "formation_energy_with_fermi_level_at_valence_band_top_eV": {"+1": -2.91, "0": 3.12}, "formation_energy_with_fermi_level_in_mid_gap_eV": 0.36, "growth_for_these_energies": {"favours_the_defect": "most", "chemical_potentials_from_elements_at_0_K_eV": {"Y": -0.77, "Mg": 0.0}, "in_equilibrium_with": ["elemental Mg", "solid Y₂O₃ from the Materials Project"]}, "unpaired_electrons": {"+1": 0, "0": 1}, "capture_of_a_carrier": {"charge_before": 0, "captures": "hole", "zero_phonon_line_eV": 6.03, "relaxation_energy_eV": 1.18, "mean_phonon_energy_meV": 81, "huang_rhys_factor": 14.5, "classical_barrier_to_nonradiative_capture_eV": 4.98, "emission_peak_if_radiative_eV": 4.85, "emission_width_at_300_K_eV": 0.76}}, "bader_charges": {"method": "Bader's partition of r²SCAN's density in our DFT code, on VASP's structures and spins, in units of e. They are usually much smaller than formal charges.", "by_the_cell's_charge": {"+1": {"guest": 2.12, "atom_that_it_replaces": 1.74, "nearest_neighbours": [{"element": "O", "count": 6, "mean_charge": -1.67, "in_the_perfect_crystal": -1.74}]}}}, "second_code": {"method": "Our DFT code repeated the stable states in r²SCAN as single points on VASP's structures and spins, with its own PAW files and its own energies of the elements. It then searched each for a lower electronic state, with the spin free and the atoms held. The structures, the band edges, any change in a larger supercell and any hydrogen-like estimate are taken from the first calculation, so those aren't checked. For a localised carrier only the closed shell at its structure was repeated, since its energy is taken from that.", "levels_above_valence_band": {"(+1/0)": {"VASP_eV": 6.03, "dft_eV": 6.02, "difference_as_percent_of_the_gap": -0.1}}, "formation_energy_from_the_elements_in_mid_gap": {"VASP_eV": -0.35, "dft_eV": -0.41, "difference_as_percent": -17.3}, "search_by_charge": {"+1": "It found no state more than 0.05 eV lower."}}}, "HSE06": {"method": {"name": "HSE06 supercell at one k-point, with the atoms relaxed from where r²SCAN left them after a search in PBEsol, and corrected for its size, with r²SCAN's changes of energy in a larger supercell of 160 atoms", "program": "Our DFT code, after the semilocal runs in VASP 6.6.1, with our own scripts for the search, the relaxations and the size correction", "known_error": "As it's run here, 19 levels of single donors were 0.10 eV from measured ones on average, or 32% of their mean depth. It gave no value for 1 more, which may be the harder ones. The tests of the method as it's run here weren't blind: the calculation, and our rules for which values count, were refined after results on those cases had been seen, though nothing was fitted to them. With an earlier build of VASP, no larger supercell and the atoms held, a blind test missed our pass mark on 20 donors, whose depths were 0.13 eV from measured ones on average (59% of the mean depth)."}, "values": {"host_band_gap_eV": 6.54, "stable_charges": [1, 0], "further_charges_may_be_stable": true, "transition_levels": [{"charges": "+1/0", "above_valence_band_eV": null, "below_conduction_band_eV": null}]}}, "DD-RSH-CAM": {"method": {"name": "DD-RSH-CAM supercell at one k-point, with the atoms relaxed from where r²SCAN left them after a search in PBEsol, and corrected for its size, with r²SCAN's changes of energy in a larger supercell of 160 atoms", "program": "Our DFT code, after the semilocal runs in VASP 6.6.1, with our own scripts for the search, the relaxations and the size correction", "known_error": "As it's run here, 20 levels of single donors were 0.15 eV from measured ones on average, or 50% of their mean depth, and mostly too deep. The tests of the method as it's run here weren't blind: the calculation, and our rules for which values count, were refined after results on those cases had been seen, though nothing was fitted to them. With an earlier build of VASP, no larger supercell and the atoms held, a blind test missed our pass mark on 17 donors, whose depths were 0.19 eV from measured ones on average (79% of the mean depth)."}, "values": {"host_band_gap_eV": 8.53, "stable_charges": [1, 0], "further_charges_may_be_stable": true, "transition_levels": [{"charges": "+1/0", "above_valence_band_eV": null, "below_conduction_band_eV": null}]}}}, "agreement": "The functionals r²SCAN, HSE06 and DD-RSH-CAM agree that this defect can turn positive (a donor level), and that it is stable at a charge of +1 and 0. A level counts here however deep it is, and needn't dope the crystal. Further charges may be stable in each. No level has a value in two of them. Levels that aren't settled in HSE06 and DD-RSH-CAM are left out of this comparison, and may differ more. These results aren't independent: the hybrids start from r²SCAN's structures and spins, or from each other's, and try no other charge, and r²SCAN takes HSE06's band edges.", "formation_energy_from_the_elements_in_mid_gap": {"about": "The guest comes from its element at 0 K, and any atom that it replaces returns to its own, so no compound limits their chemical potentials. The Fermi level is in the middle of HSE06's gap, and each method has its own lowest charge there. The elements have r²SCAN's structures and magnetic orders in each method, but for weak moments and moves worth under 0.05 eV, and any change that r²SCAN found in a larger supercell is added in each. Unless it's noted otherwise, the r²SCAN and rev-vdW-DF2 values are VASP's, shifted by our DFT code's difference from it on single points in r²SCAN. The HSE06 value comes from the same code and supercells as its levels, with no dispersion forces. The rev-vdW-DF2 value comes from single points in VASP on r²SCAN's structures and spins, at each charge within 0.5 eV of the lowest in r²SCAN. HSE06's and rev-vdW-DF2's formation energies haven't been checked against measurements. HSE06's value rests on elemental Y, and a hybrid is poorly suited to a metal with partly filled d bands.", "r²SCAN": {"program": "VASP, shifted towards our DFT code", "charge": 1, "energy_eV": -0.41}, "HSE06": {"program": "our DFT code", "charge": 1, "energy_eV": -0.53, "by_charge_with_fermi_level_at_valence_band_top_eV": {"+1": -3.8}}, "rev-vdW-DF2": {"program": "VASP, shifted towards our DFT code", "charge": 1, "energy_eV": -0.3}, "agreement": {"on_the_sign": "they agree", "spread_eV": 0.23, "spread_as_percent_of_the_mean_size": 56}}, "explaining_quantities": {"about": "These are for the first supercell, and the charges that came out stable, except those whose energy is only an estimate. Each functional relaxes from the last one's structure, and stops once it's predicted to gain under 8 meV more (16 in r²SCAN, after its first step), so distances may be a few hundredths of an Å off its own minimum, or still the last one's. One k-point can split bonds that should be equal, by as much as 6% for a soft centre in a narrow gap, and so a splitting of that size doesn't show a real distortion. A guest's move off its site may be false too. Orbitals are Kohn–Sham ones at the supercell's one k-point, which misses the band edges, and count from that functional's own valence-band top with no correction for the cell's charge, so they aren't transition levels. The nearest atoms needn't all be bonded.", "host_band_edges_on_r²SCAN's_structure_with_the_mean_potentials_aligned": {"r²SCAN": {"valence_band_top_eV": 0.0, "conduction_band_bottom_eV": 5.66}, "HSE06": {"valence_band_top_eV": -0.84, "conduction_band_bottom_eV": 5.7}}, "host_static_permittivity_in_r²SCAN_principal_values": [9.8, 9.8, 9.8], "r²SCAN": {"moments_and_shares": "within VASP's atomic spheres", "nearest_atoms_of_the_replaced_atom_Å": {"O": [2.1, 2.1, 2.1, 2.1, 2.1, 2.1]}, "by_charge": {"+1": {"nearest_atoms_Å": {"O": [2.2, 2.2, 2.2, 2.2, 2.2, 2.2]}, "guest_off_its_site_Å": 0.0, "largest_move_of_a_host_atom_Å": 0.1, "the_cell's_moment_μB": 0, "highest_filled_orbital": {"eV": -0.23, "percent_on_the_guest": 0}, "lowest_empty_orbital": {"eV": 6.27, "percent_on_the_guest": 2}}, "0": {"nearest_atoms_Å": {"O": [2.21, 2.21, 2.28, 2.28, 2.28, 2.29]}, "guest_off_its_site_Å": 0.0, "largest_move_of_a_host_atom_Å": 0.18, "percent_of_the_trapped_carrier_on_the_guest": 80}}}, "HSE06": {"moments_and_shares": "Hirshfeld's and Voronoi's, in our DFT code", "nearest_atoms_of_the_replaced_atom_Å": {"O": [2.1, 2.1, 2.1, 2.1, 2.1, 2.1]}, "by_charge": {"+1": {"nearest_atoms_Å": {"O": [2.18, 2.18, 2.19, 2.18, 2.19, 2.19]}, "guest_off_its_site_Å": 0.0, "largest_move_of_a_host_atom_Å": 0.08, "the_cell's_moment_μB": 0, "highest_filled_orbital": {"eV": -0.25, "percent_on_the_guest": 0}, "lowest_empty_orbital": {"eV": 7.18, "percent_on_the_guest": 1}}}}, "DD-RSH-CAM": {"moments_and_shares": "Hirshfeld's and Voronoi's, in our DFT code", "nearest_atoms_of_the_replaced_atom_Å": {"O": [2.1, 2.1, 2.1, 2.1, 2.1, 2.1]}, "by_charge": {"+1": {"nearest_atoms_Å": {"O": [2.18, 2.18, 2.18, 2.18, 2.19, 2.19]}, "guest_off_its_site_Å": 0.0, "largest_move_of_a_host_atom_Å": 0.08, "the_cell's_moment_μB": 0, "highest_filled_orbital": {"eV": -0.26, "percent_on_the_guest": 0}, "lowest_empty_orbital": {"eV": 9.23, "percent_on_the_guest": 1}}}}}, "structure": {"host": {"relaxed_in": "r²SCAN", "relaxed_by": "our DFT code", "cell": {"a": 4.204}, "sites": [["Mg", "4a", 0, 0, 0], ["O", "4b", 0.5, 0.5, 0.5]], "starting_structure": "a measured one from the Crystallography Open Database"}, "defect_in_r²SCAN": {"supercell_vectors_Å": [[-6.306, 4.204, 6.306], [-6.306, -6.306, 4.204], [6.306, 4.204, 6.306]], "the_16_nearest_atoms_from_the_guest_by_charge_Å": {"+1": [["O", 0.0, 0.0, -2.2], ["O", -2.2, 0.0, 0.0], ["O", 0.0, 2.2, 0.0], ["O", 0.0, -2.2, 0.0], ["O", 0.0, 0.0, 2.2], ["O", 2.2, 0.0, 0.0], ["Mg", 0.0, -2.16, -2.16], ["Mg", 0.0, 2.16, -2.16], ["Mg", -2.16, 0.0, -2.16], ["Mg", -2.16, -2.16, 0.0], ["Mg", -2.16, 0.0, 2.16], ["Mg", 0.0, 2.16, 2.16], ["Mg", 0.0, -2.16, 2.16], ["Mg", 2.16, 0.0, -2.16], ["Mg", 2.16, -2.16, 0.0], ["Mg", -2.16, 2.16, 0.0]], "0": [["O", -2.21, 0.0, 0.0], ["O", 2.21, 0.0, 0.0], ["O", 0.0, -2.28, 0.0], ["O", 0.0, 0.0, 2.28], ["O", 0.0, 0.0, -2.28], ["O", 0.0, 2.29, 0.0], ["Mg", 0.0, -2.12, -2.12], ["Mg", 0.0, -2.12, 2.12], ["Mg", 0.0, 2.12, 2.12], ["Mg", 0.0, 2.12, -2.12], ["Mg", 2.13, -2.15, 0.0], ["Mg", -2.13, -2.15, 0.0], ["Mg", 2.13, 0.0, 2.15], ["Mg", -2.13, 0.01, 2.15], ["Mg", -2.13, 0.0, -2.15], ["Mg", 2.13, 0.0, -2.15]]}}}, "notes": {"on all the methods": ["Charges from +1 to −1 were calculated, in a supercell of 78 atoms whose images lie 9.9 Å apart. There, at one mean-value k-point, away from Γ, VASP relaxed 13 defect structures with PBEsol, and then, with r²SCAN, the best at each charge that the defect held. A relaxation stops, often at its first step in the second functional, once it is predicted to gain under 4 meV more in the first or 8 meV in the second (16 after its first step), and that gain is counted. One that runs out of steps may have up to 50 meV left. The size correction (after Kumagai and Oba) uses a static permittivity of 9.8. Of the structures in PBEsol, 4 began from random distortions, at a charge of +1. Where PBEsol left other forms near the best there, the lowest few were relaxed in r²SCAN too. That stage found no clearly lower state that is counted.", "At a charge of −1 the extra electrons spread widely from each of the search's usual starting structures that settled in PBEsol, whose conduction band lies too low. So three distorted starting structures were relaxed again at a k-point where that band lies 1.20 eV higher. None gave a settled structure with those electrons localised in the gap. A DX centre isn't ruled out.", "Only the nearest neighbours are listed, so longer bonds may be left out.", "Every value leaves out spin–orbit coupling, which in r²SCAN hardly changes the host's gap.", "The host was relaxed with its symmetry kept. On a coarser k-mesh that both codes took, VASP's gap with the supercell's PAW files differs from our DFT code's in HSE06 by −0.033 eV (−0.5%), and in DD-RSH-CAM by −0.105 eV (−1.2%). The conduction-band bottom is set by our DFT code's gap, so depths below it from VASP's cells would change by as much against VASP's own.", "DD-RSH-CAM's share of exact exchange comes from the electronic permittivity in r²SCAN, and wasn't made self-consistent. Fitted to the screening in the random-phase approximation on r²SCAN's bands, its inverse range is 1.47 Å⁻¹.", "The search can still miss a lower structure. In 91 settled defects of a random sample, twelve further random starting structures at each charge that they held lowered the least energy at some Fermi level by over 0.1 eV in 11, in r²SCAN's first supercell. The median of those falls was 0.4 eV (17% of the gap), and the largest 1.9 eV. Counting unstable charges too, 27 of 424 states fell by over 0.1 eV. This record's values include no such further random structures.", "To scale any error here, 0.1 eV is 1.5% of this crystal's gap in HSE06. The tests and other runs of ours that the methods' notes cite mostly used earlier builds of the programs."], "on r²SCAN": ["Aligned by the mean electrostatic potential, HSE06's valence-band top lies 0.84 eV below r²SCAN's, and its conduction-band bottom 0.04 eV above r²SCAN's, whose gap is 5.66 eV with the supercell's settings. Unless it is said below, a deep level stays put while those edges move, so its depth changes by that edge's shift.", "With r²SCAN, VASP also relaxed the states that are stable or nearly so in a larger supercell, of 160 atoms whose images lie 12.6 Å apart, and corrected them likewise. That changed their energies by −0.05 eV at +1, −0.02 eV at 0 with the electron trapped and −0.02 eV at 0 with the electron trapped in another way. The results include those changes, while the structures and the relaxation that follows a capture are the first cell's. Any other charge takes the change of the nearest one that was repeated without a trapped carrier. Counting from the valence-band top, the first cell alone gave (+1/0) at 6.00 eV.", "At the level (+1/0) the electron is localised on a single Y (one with 6 O neighbours). Its energy is taken from the orbital that it fills, in the distorted cell with that orbital empty, since r²SCAN would spread it out, and moves with the conduction-band bottom from r²SCAN to HSE06. It isn't known whether the defect can turn negative, since no starting structure put a second electron into the first one's distortion.", "At a charge of +1, it has 6 O at 2.20 Å, where Mg had 6 O at 2.10 Å. At a charge of 0 the defect has the localised electron. 80% of its orbital is on one Y. The Y's 6 bonds to O, of 2.20 Å, lengthen by between 0.01 and 0.08 Å.", "At a charge of 0 the defect can capture a hole from the valence-band top, which frees 6.03 eV. The atoms then move, by 1.0 amu^½ Å in mass-weighted distance, and give 1.18 eV to phonons, so the emission peaks at 4.85 eV. Of that relaxation, 0.50 eV is the correction for the cell's size, mostly for the ions' polarisation beyond it. The motion and its forces are only those within the cell. By the forces that set off that motion, the phonons' mean energy is 81 meV, and so the Huang–Rhys factor is 15. That makes the band 0.73 eV wide at half its height in the cold, and 0.76 eV at 300 K. The two states' parabolas cross 5.0 eV up, which is the classical barrier to capture without light. Any error in HSE06's gap passes into these energies. Stiff modes rule the phonons' mean energy, so the Huang–Rhys factor is a lower bound. The hole is taken from its band's edge, though by this method it first traps itself in this crystal, by 0.33 eV, which would lower the zero-phonon line by as much. In our tests of an earlier version of this method in GaN, emission peaks were 0.15 to 0.9 eV too low, or 4 to 26% of its gap.", "O₂ is taken as no richer than at 1000 K and 1 bar, and all else is at 0 K. With the Fermi level less than 2.91 eV above the valence-band top its energy is below zero, so it would form until it had pushed the Fermi level back.", "Where Y has a partly filled d shell, its levels are less sure, since r²SCAN misplaces such a shell. HSE06 often makes so wide a gap too narrow, by a few tenths of an eV or, in the widest, by over 2 eV, so levels may lie further from one edge or both than is given, and one just inside the true gap may be missed. The edges' error also passes into the formation energies of charged states, and of those with a shallow or localised carrier.", "The chemical potentials rest on energies at 0 K in r²SCAN, by our DFT code, of the elements, the host and any competing phases, each relaxed within its symmetry and searched for lower magnetic states in small cells. Those phases were picked from lists of known and predicted crystals by earlier calculations and learned potentials' estimates, so one may have been missed. Unmeasured cells that seem to be only the host with a little of the guest weren't counted."], "on HSE06": ["Our DFT code then relaxed the perfect cell and two of the defect's structures in HSE06, on the same lattice. The perfect cell's atoms hardly moved. The valence-band top is the perfect cell's highest level, moved by HSE06's step from its k-point to the true top, and the gap of 6.5 eV is HSE06's by our DFT code.", "At each structure's end our DFT code searched for a lower electronic state, with the net spin free. The atoms were held in that search, so it can miss a state that is lower only once they have moved. For the states that count it found none more than 0.03 eV lower.", "With r²SCAN, VASP also relaxed the states that are stable or nearly so in a larger supercell, of 160 atoms whose images lie 12.6 Å apart, and corrected them likewise. That changed their energies by −0.05 eV at +1 and −0.02 eV at 0. HSE06 wasn't run in that cell, and its energies at those charges are given the same changes. Any other charge takes the change of the nearest one that was repeated without a trapped carrier. Where its own electron is spread and not trapped, that state takes the change of the one without it.", "As the Fermi level rises through the gap, the defect's charge goes from +1 to 0. (+1/0) isn't settled: at a charge of 0, the study in r²SCAN, with self-interaction taken out, traps its electron, and the hybrid binds it less than that study does, and by under 0.6 eV if at all, starting from a structure from that study. It isn't known whether the defect can turn negative.", "Counting from the valence-band top, the study from r²SCAN's energies, in the same gap, has (+1/0) at 6.03 eV. That study's energy at a charge of 0 isn't plain r²SCAN's, whose self-interaction tends to spread a carrier. The trapped electron's energy is taken from its orbital, as calculated in the same structure without that carrier.", "At a charge of +1, it has 6 O at 2.19 Å, where Mg had 6 O at 2.10 Å.", "The defect's own relaxation in HSE06 gained 0.02 eV at +1. With self-interaction taken out, the study in r²SCAN traps an electron 0.51 eV from the conduction-band bottom, at a charge of 0. Methods can differ by half an eV or more on such a carrier, even on one structure.", "These further numbers aren't settled. A state at a charge of 0 isn't counted, since a carrier is bound less than in r²SCAN with its self-interaction taken out. If it is counted, then by HSE06's own states, at +1 and 0, (+1/0) lies 0.53 eV inside the conduction band.", "No starting structure put a second electron into the first one's distortion, so a state with two may lie lower than any here, which would deepen its level or add one.", "HSE06 often makes so wide a gap too narrow, by a few tenths of an eV or, in the widest, by over 2 eV, so levels may lie further from one edge or both than is given, and one just inside the true gap may be missed."], "on DD-RSH-CAM": ["Our DFT code then relaxed the perfect cell and two of the defect's structures in DD-RSH-CAM, on the same lattice. The perfect cell's atoms hardly moved. The valence-band top is the perfect cell's highest level, moved by DD-RSH-CAM's step from its k-point to the true top, and the gap of 8.5 eV is DD-RSH-CAM's by our DFT code. DD-RSH-CAM's share of exact exchange falls from 100% at short range to 33% at long range, which is the inverse of the crystal's electronic permittivity, and is half way between at 0.3 Å.", "At each structure's end our DFT code searched for a lower electronic state, with the net spin free. The atoms were held in that search, so it can miss a state that is lower only once they have moved. For the states that count it found none more than 0.03 eV lower.", "With r²SCAN, VASP also relaxed the states that are stable or nearly so in a larger supercell, of 160 atoms whose images lie 12.6 Å apart, and corrected them likewise. That changed their energies by −0.05 eV at +1 and −0.02 eV at 0. DD-RSH-CAM wasn't run in that cell, and its energies at those charges are given the same changes. Any other charge takes the change of the nearest one that was repeated without a trapped carrier. Where its own electron is spread and not trapped, that state takes the change of the one without it.", "As the Fermi level rises through the gap, the defect's charge goes from +1 to 0. (+1/0) isn't settled: at a charge of 0, the study in r²SCAN, with self-interaction taken out, traps its electron, and the hybrid binds it less than that study does, and by under 0.6 eV if at all, starting from a structure from that study. It isn't known whether the defect can turn negative.", "Counting from the valence-band top, the study from r²SCAN's energies, in HSE06's gap of 6.5 eV, has (+1/0) at 6.03 eV. That puts (+1/0) 0.51 eV below HSE06's conduction-band bottom. That study's energy at a charge of 0 isn't plain r²SCAN's, whose self-interaction tends to spread a carrier. The trapped electron's energy is taken from its orbital, as calculated in the same structure without that carrier.", "At a charge of +1, it has 6 O at 2.18 Å, where Mg had 6 O at 2.10 Å.", "The defect's own relaxation in DD-RSH-CAM gained 0.03 eV at +1. With self-interaction taken out, the study in r²SCAN traps an electron 0.51 eV from the conduction-band bottom, at a charge of 0. Methods can differ by half an eV or more on such a carrier, even on one structure.", "These further numbers aren't settled. A state at a charge of 0 isn't counted, since a carrier is bound less than in r²SCAN with its self-interaction taken out. If it is counted, then by DD-RSH-CAM's own states, at +1 and 0, (+1/0) lies 0.00 eV inside the conduction band.", "No starting structure put a second electron into the first one's distortion, so a state with two may lie lower than any here, which would deepen its level or add one.", "In our tests on oxides of Zn, Cd or main-group metals, DD-RSH-CAM's gap was usually wider than the measured one, in nine of them by 0.7 eV on average. So this gap may be too wide, and levels may lie nearer one edge or both than is given."]}, "run_times": ["HSE06 single point, with a search for lower states, in our DFT code (78 atoms): 170 s on 8 vCPUs (AMD EPYC).", "HSE06 relaxation, with a search for lower states, in our DFT code, 3 runs (78 atoms): 87 to 673 s each on 8 vCPUs (AMD EPYC).", "HSE06 band edges of the host in our DFT code (2 atoms): 5 s on 16 vCPUs (AMD EPYC).", "DD-RSH-CAM single point, with a search for lower states, in our DFT code (78 atoms): 275 s on 8 vCPUs (AMD EPYC).", "DD-RSH-CAM relaxation, with a search for lower states, in our DFT code, 3 runs (78 atoms): 150 to 1,116 s each on 8 vCPUs (AMD EPYC).", "DD-RSH-CAM band edges of the host in our DFT code (2 atoms): 6 s on 16 vCPUs (AMD EPYC).", "HSE06 single point of a reference in our DFT code, 2 runs (2 atoms): 24 to 32 s each on 8 vCPUs (AMD EPYC).", "r²SCAN single point, with a search for lower states, in our DFT code, 3 runs (78 atoms): 36 to 47 s each on 8 vCPUs (AMD EPYC, Intel Xeon).", "r²SCAN single point of a reference in our DFT code, 2 runs (2 atoms): 4 to 11 s each on 8 vCPUs (AMD EPYC, Intel Xeon)."]}